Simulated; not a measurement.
{"formula": "SrCa2Mg2", "space_group": "P2_1/m", "property": "plasma frequency and Fermi velocity", "method": {"name": "r²SCAN", "program": "The DFT code and BoltzTraP2 26.3.1", "known_error": "In our tests on 28 metals, its plasma frequencies missed the measured ones by 13% in the median and were mostly too high, most of all in the magnets Fe and FeSn, at 1.7 and 2.6 times the measured."}, "notes": ["BoltzTraP2 interpolated the bands from 9375 irreducible k-points. The sums over the Fermi surface are at 300 K, without spin–orbit coupling. The plasma frequency is Drude's, unscreened. All electrons are taken to have one mean free path λ, which isn't calculated. Correlations that make electrons heavier are left out.", "These are the figures of the magnetic order that is given, and can change much with that order."], "caution": "The crystal's structure or ground state is in some doubt; see the notes after the results.", "values": {"plasma_frequency_eV": 3.77, "rms_fermi_velocity_1e5_m_per_s": 4.85, "resistivity_times_mean_free_path_1e-16_ohm_m2": 18.8, "lowest_plasma_frequency_eV": 3.48, "highest_plasma_frequency_eV": 4.02, "resistivity_times_mean_free_path_along_best_axis_1e-16_ohm_m2": 16.2, "resistivity_times_mean_free_path_along_worst_axis_1e-16_ohm_m2": 20.9}, "structure": {"cell": {"a": 4.036, "b": 5.912, "c": 15.221, "beta": 97.53}, "sites": [["Sr", "2e", 0.1457, 0.25, 0.29], ["Ca", "2e", 0.7694, 0.25, 0.5368], ["Ca", "2e", 0.9538, 0.25, 0.9077], ["Mg", "2e", 0.3622, 0.25, 0.7242], ["Mg", "2e", 0.5467, 0.25, 0.0929]], "relaxed_in": "r²SCAN", "starting_structure": "a calculated one from the Alexandria database"}, "ground_state": {"method": "r²SCAN", "program": "dft", "energy_above_hull_meV_per_atom": 53, "magnetic_order": "ferromagnetic", "kind_of_order_is_decided_in_this_method": false}, "notes_on_the_results": {"notes": ["The plasma frequency is 4.02 eV along a, 3.79 normal to the ab plane and 3.48 along b, with a root mean square of 3.77.", "The resistivity times λ is 16.2 × 10⁻¹⁶ Ω m² along a, 19.9 normal to the ab plane and 20.9 along b, with a harmonic mean of 18.8.", "The mean plasma frequency is 2.72 eV for the majority spin and 2.62 eV for the minority spin, which add in squares. In these sums the two spins have 0.46 and 0.37 states per eV and atom, with root-mean-square velocities of 4.69 and 5.05 × 10⁵ m/s. With one relaxation time, the current's spin polarisation is 4%, in favour of the majority spin.", "The remaining notes are on the crystal's structure and ground state.", "The crystal's structure is within 0.1 Å of space group Cmcm.", "The magnetic order is undecided, since the lowest states are too close to rank with confidence. DFT often gives a metal weak moments that the real one lacks, so this one's may not be real."]}, "run_times": {"this_property": ["r²SCAN single point with band energies, 22 runs (10 atoms, 252 k-points, spin-polarised): from 1.9 min (bands at 64 k-points) to 3.9 min (bands at 1,041 k-points) on 16 vCPUs (AMD EPYC), summing to 62 min.", "BoltzTraP2, band interpolation and Boltzmann transport, 4 runs (10 atoms, 20 bands): from 5 s (64 irreducible k-points) to 15 s (1,236 irreducible k-points) on 4 vCPUs (AMD EPYC), summing to 37 s.", "BoltzTraP2, band interpolation and Boltzmann transport, 2 runs (10 atoms, 20 bands): 29 s (3,336 irreducible k-points) and 4.0 min (9,375 irreducible k-points) on 32 vCPUs (AMD EPYC).", "Together these used 19 vCPU-hours."]}}